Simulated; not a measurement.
{"formula": "Sc3AsTe3", "space_group": "P6_3/m", "property": "orbital make-up of the electronic states", "method": {"name": "r²SCAN+rVV10, with Löwdin's projections of the states", "program": "our DFT code", "known_error": "In our tests on 61 crystals, our DFT code and VASP agreed within 0.05 eV on a centre and 1 point on a share nine times in ten, but another choice of orbitals often changes a share by 10 to 60% of itself, and typically moves a centre by 0.1 eV, or by 0.3 for an early metal's d and 0.7 for a metal's p."}, "notes": ["Our DFT code projects the states on free atoms' orbitals, made orthogonal by Löwdin's method, and our own script averages over energy, so counts and shares are approximate.", "A shell's centre is the mean energy of the middle 80% of its filled states, over all its element's atoms, and its marks are the means around their 10% and 90% points. Its count includes its share of the bonds, so a formally empty shell has one too.", "Energies are from the Fermi level, and states are counted down to −17 eV. A shell may have gaps between its marks, so its centre is a mean and needn't be a level. Weight in a distant band can pull a mark far out, and the centre too.", "Densities of states are of both spins, and are converged to about 5%, except beside narrow peaks and in dips. Those at the Fermi level are averaged over about 0.1 eV, so beside a steep edge they take in its tail.", "The rest of the states lies in shells that aren't named, such as most elements' outer s, or in no orbital, as between the atoms. Most metals' empty p shells aren't projected on, so their neighbours' counts and shares take in part of that weight.", "The d shell of Sc is wide enough to take in part of the neighbours' states, so its weight in the filled states and at the Fermi level can be too high.", "These states are calculated without spin–orbit coupling, which would split Te 5p."], "caution": "The crystal's structure or ground state is in some doubt; see the notes after the results.", "values": {"filled_shells": {"Sc 3d": {"electrons_per_atom": 1.7, "centre_eV": -2.56, "lower_mark_eV": null, "upper_mark_eV": -1.2}, "As 4s": {"electrons_per_atom": 1.6, "centre_eV": -10.67, "lower_mark_eV": -11.3, "upper_mark_eV": -9.6}, "As 4p": {"electrons_per_atom": 4.1, "centre_eV": -2.63, "lower_mark_eV": -4.4, "upper_mark_eV": -1.2}, "Te 5s": {"electrons_per_atom": 1.8, "centre_eV": -11.1, "lower_mark_eV": -11.6, "upper_mark_eV": -9.8}, "Te 5p": {"electrons_per_atom": 4.6, "centre_eV": -2.65, "lower_mark_eV": -4.1, "upper_mark_eV": -1.3}}, "states_at_the_fermi_level_per_eV_per_atom": 0.06, "mean_states_per_eV_per_atom_in_ranges_from_the_fermi_level": {"−1.5 to 0 eV": 0.36, "−0.3 to 0 eV": 0.033, "0 to 0.3 eV": 0.1, "0 to 1.5 eV": 0.54}, "shares_at_the_fermi_level_percent": {"Sc 3d": 73, "Te 5p": 17, "As 4p": 5, "As 4s": 1, "the rest": 5}, "states_at_the_fermi_level_per_eV_per_atom_of_its_element": {"Sc 3d": 0.1, "As 4s": 0.003, "As 4p": 0.019, "Te 5s": 0.0, "Te 5p": 0.023}}, "structure": {"cell": {"a": 11.156, "c": 3.929}, "sites": [["Sc", "6h", 0.4946, 0.1482, 0.25], ["As", "2c", "1/3", "2/3", 0.25], ["Te", "6h", 0.3532, 0.311, 0.25]], "relaxed_in": "r²SCAN+rVV10", "starting_structure": "a calculated one from the Open Quantum Materials Database"}, "ground_state": {"method": "r²SCAN+rVV10", "program": "our DFT code", "energy_above_hull_meV_per_atom": 80, "magnetic_order": "none"}, "notes_on_the_results": {"notes": ["Part of Sc 3d lies far down, among the s bands, which pull its lower mark down to −7.3 eV, so that isn't given as a value.", "Within 1.5 eV of the Fermi level the density of states, per eV and atom and averaged over about 0.1 eV, is highest (1.17) at +0.70 eV. It stays above half of that from +0.53 to +1.03 eV. Within 1.5 eV of the Fermi level it is lowest (0.030) at −0.10 eV.", "The remaining notes are on the crystal's structure and ground state.", "The ground state's bands, in r²SCAN+rVV10, touch or overlap only slightly, and that functional can close a real gap."]}, "run_times": {"this_property": ["Our DFT code, r²SCAN+rVV10 single point with density of states (14 atoms, 144 k-points, 833-point k-mesh for the density of states): 35 s on 16 vCPUs (AMD EPYC)."]}}